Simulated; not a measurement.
{"series": "exchange with a surface group, as the crystal changes (reaction: SiH₂Cl₂(g) + H* → SiH₂Cl* + HCl(g); face: (001)-2×1; cover of the other sites: H)", "what_changes": "the crystal", "about": "These values are gathered from the members' own records, and the series may have further members that aren't given here. A pair of members is compared in the methods that have both. The methods disagree on it if two put it in opposite orders, each by more than any stated margin, and it's otherwise too close to tell if one is within that margin. Signs are counted likewise. A percentage is null where the mean size is within the margin. Agreement between methods doesn't show that they're right.", "quantities": [{"quantity": "the barrier from the lowest earlier minimum on the surface to the saddle, in eV", "methods_and_checks": [{"for": ["3C-SiC, at a surface Si atom"], "about": "Plane-wave PAW DFT on slabs in the DFT code, with no zero-point terms. A learned potential proposed the structures, r²SCAN+rVV10 converged them, and any other method is a single point on those. This sort of step hasn't been checked against measurements. Where 17 of our saddles' energies from the gas were set against experiments, mostly for small molecules on silicon and metals, r²SCAN+rVV10 was off by 0.38 eV on average (70% of their mean size), and too low in 16. On the same structures the error was 0.30 eV (55%) in rev-vdW-DF2, 0.28 eV (51%) in RPBE. RPBE has no dispersion term, so can put a state that dispersion binds, as it does a large adsorbed molecule, far too high. The methods' agreement is therefore also counted without it."}, {"for": ["Ge, at a surface Ge atom"], "about": "Plane-wave PAW DFT on slabs in the DFT code, with no zero-point terms. A learned potential proposed the structures, r²SCAN+rVV10 converged them, and any other method is a single point on those. This sort of step hasn't been checked against measurements. Where 17 of our saddles' energies from the gas were set against experiments, mostly for small molecules on silicon and metals, r²SCAN+rVV10 was off by 0.38 eV on average (70% of their mean size), and too low in 16. On the same structures the error was 0.30 eV (55%) in rev-vdW-DF2, 0.28 eV (51%) in RPBE. RPBE has no dispersion term, so can put a state that dispersion binds, as it does a large adsorbed molecule, far too high. The methods' agreement is therefore also counted without it. A value “on a cluster” is a hybrid's on the slab, corrected to the named method on a cluster that is cut from it, and so isn't independent of that hybrid's."}], "members": [{"member": "3C-SiC, at a surface Si atom", "r²SCAN+rVV10": 2.61, "HSE06-D3(BJ)": 2.56, "rev-vdW-DF2": 2.47, "RPBE": 2.83, "ωB97M-V": 2.9}, {"member": "Ge, at a surface Ge atom", "r²SCAN+rVV10": 1.67, "CCSD(T) on a cluster": 1.97, "HSE06-D3(BJ)": 1.69, "rev-vdW-DF2": 1.53, "RPBE": 1.83, "ωB97M-V": 1.94}], "agreement": {"margin": 0.03, "all methods but RPBE and CCSD(T) on a cluster": {"on_each_member's_sign": {"agree": 2, "disagree": 0}, "on_each_pair's_order": {"agree": 1, "disagree": 0}}, "all methods": {"on_each_member's_sign": {"agree": 2, "disagree": 0}, "on_each_pair's_order": {"agree": 1, "disagree": 0}}, "HSE06-D3(BJ) against r²SCAN+rVV10": {"on_each_member's_sign": {"agree": 2, "disagree": 0}, "on_each_pair's_order": {"agree": 1, "disagree": 0}, "mean_difference": -0.015, "mean_absolute_difference_as_percent_of_the_mean_size": 1.6, "mean_absolute_difference_in_changes_between_members_as_percent_of_their_mean_size": 7.4}, "rev-vdW-DF2 against r²SCAN+rVV10": {"on_each_member's_sign": {"agree": 2, "disagree": 0}, "on_each_pair's_order": {"agree": 1, "disagree": 0}, "mean_difference": -0.14, "mean_absolute_difference_as_percent_of_the_mean_size": 6.5, "mean_absolute_difference_in_changes_between_members_as_percent_of_their_mean_size": 0.0}, "ωB97M-V against r²SCAN+rVV10": {"on_each_member's_sign": {"agree": 2, "disagree": 0}, "on_each_pair's_order": {"agree": 1, "disagree": 0}, "mean_difference": 0.28, "mean_absolute_difference_as_percent_of_the_mean_size": 13.1, "mean_absolute_difference_in_changes_between_members_as_percent_of_their_mean_size": 2.1}, "RPBE against r²SCAN+rVV10": {"on_each_member's_sign": {"agree": 2, "disagree": 0}, "on_each_pair's_order": {"agree": 1, "disagree": 0}, "mean_difference": 0.19, "mean_absolute_difference_as_percent_of_the_mean_size": 8.9, "mean_absolute_difference_in_changes_between_members_as_percent_of_their_mean_size": 6.4}}}, {"quantity": "the largest rise on the whole way from the reactants to the products, any desorption included, in eV", "methods_and_checks": [{"for": ["3C-SiC, at a surface Si atom"], "about": "Plane-wave PAW DFT on slabs in the DFT code, with no zero-point terms. A learned potential proposed the structures, r²SCAN+rVV10 converged them, and any other method is a single point on those. This sort of step hasn't been checked against measurements. Where 17 of our saddles' energies from the gas were set against experiments, mostly for small molecules on silicon and metals, r²SCAN+rVV10 was off by 0.38 eV on average (70% of their mean size), and too low in 16. On the same structures the error was 0.30 eV (55%) in rev-vdW-DF2, 0.28 eV (51%) in RPBE. RPBE has no dispersion term, so can put a state that dispersion binds, as it does a large adsorbed molecule, far too high. The methods' agreement is therefore also counted without it."}, {"for": ["Ge, at a surface Ge atom"], "about": "Plane-wave PAW DFT on slabs in the DFT code, with no zero-point terms. A learned potential proposed the structures, r²SCAN+rVV10 converged them, and any other method is a single point on those. This sort of step hasn't been checked against measurements. Where 17 of our saddles' energies from the gas were set against experiments, mostly for small molecules on silicon and metals, r²SCAN+rVV10 was off by 0.38 eV on average (70% of their mean size), and too low in 16. On the same structures the error was 0.30 eV (55%) in rev-vdW-DF2, 0.28 eV (51%) in RPBE. RPBE has no dispersion term, so can put a state that dispersion binds, as it does a large adsorbed molecule, far too high. The methods' agreement is therefore also counted without it. A value “on a cluster” is a hybrid's on the slab, corrected to the named method on a cluster that is cut from it, and so isn't independent of that hybrid's."}], "members": [{"member": "3C-SiC, at a surface Si atom", "r²SCAN+rVV10": 2.61, "HSE06-D3(BJ)": 2.56, "rev-vdW-DF2": 2.47, "RPBE": 3.04, "ωB97M-V": 2.9}, {"member": "Ge, at a surface Ge atom", "r²SCAN+rVV10": 1.67, "CCSD(T) on a cluster": 1.97, "HSE06-D3(BJ)": 1.69, "rev-vdW-DF2": 1.53, "RPBE": 2.1, "ωB97M-V": 1.94}], "agreement": {"margin": 0.03, "all methods but RPBE and CCSD(T) on a cluster": {"on_each_member's_sign": {"agree": 2, "disagree": 0}, "on_each_pair's_order": {"agree": 1, "disagree": 0}}, "all methods": {"on_each_member's_sign": {"agree": 2, "disagree": 0}, "on_each_pair's_order": {"agree": 1, "disagree": 0}}, "HSE06-D3(BJ) against r²SCAN+rVV10": {"on_each_member's_sign": {"agree": 2, "disagree": 0}, "on_each_pair's_order": {"agree": 1, "disagree": 0}, "mean_difference": -0.015, "mean_absolute_difference_as_percent_of_the_mean_size": 1.6, "mean_absolute_difference_in_changes_between_members_as_percent_of_their_mean_size": 7.4}, "rev-vdW-DF2 against r²SCAN+rVV10": {"on_each_member's_sign": {"agree": 2, "disagree": 0}, "on_each_pair's_order": {"agree": 1, "disagree": 0}, "mean_difference": -0.14, "mean_absolute_difference_as_percent_of_the_mean_size": 6.5, "mean_absolute_difference_in_changes_between_members_as_percent_of_their_mean_size": 0.0}, "ωB97M-V against r²SCAN+rVV10": {"on_each_member's_sign": {"agree": 2, "disagree": 0}, "on_each_pair's_order": {"agree": 1, "disagree": 0}, "mean_difference": 0.28, "mean_absolute_difference_as_percent_of_the_mean_size": 13.1, "mean_absolute_difference_in_changes_between_members_as_percent_of_their_mean_size": 2.1}, "RPBE against r²SCAN+rVV10": {"on_each_member's_sign": {"agree": 2, "disagree": 0}, "on_each_pair's_order": {"agree": 1, "disagree": 0}, "mean_difference": 0.43, "mean_absolute_difference_as_percent_of_the_mean_size": 20.1, "mean_absolute_difference_in_changes_between_members_as_percent_of_their_mean_size": 0.0}}}, {"quantity": "the saddle's energy from the gas, in eV", "methods_and_checks": [{"for": ["3C-SiC, at a surface Si atom"], "about": "Plane-wave PAW DFT on slabs in the DFT code, with no zero-point terms. A learned potential proposed the structures, r²SCAN+rVV10 converged them, and any other method is a single point on those. This sort of step hasn't been checked against measurements. Where 17 of our saddles' energies from the gas were set against experiments, mostly for small molecules on silicon and metals, r²SCAN+rVV10 was off by 0.38 eV on average (70% of their mean size), and too low in 16. On the same structures the error was 0.30 eV (55%) in rev-vdW-DF2, 0.28 eV (51%) in RPBE. RPBE has no dispersion term, so can put a state that dispersion binds, as it does a large adsorbed molecule, far too high. The methods' agreement is therefore also counted without it."}, {"for": ["Ge, at a surface Ge atom"], "about": "Plane-wave PAW DFT on slabs in the DFT code, with no zero-point terms. A learned potential proposed the structures, r²SCAN+rVV10 converged them, and any other method is a single point on those. This sort of step hasn't been checked against measurements. Where 17 of our saddles' energies from the gas were set against experiments, mostly for small molecules on silicon and metals, r²SCAN+rVV10 was off by 0.38 eV on average (70% of their mean size), and too low in 16. On the same structures the error was 0.30 eV (55%) in rev-vdW-DF2, 0.28 eV (51%) in RPBE. RPBE has no dispersion term, so can put a state that dispersion binds, as it does a large adsorbed molecule, far too high. The methods' agreement is therefore also counted without it. A value “on a cluster” is a hybrid's on the slab, corrected to the named method on a cluster that is cut from it, and so isn't independent of that hybrid's."}], "members": [{"member": "3C-SiC, at a surface Si atom", "r²SCAN+rVV10": 2.3, "HSE06-D3(BJ)": 2.13, "rev-vdW-DF2": 2.18, "RPBE": 3.04, "ωB97M-V": 2.51}, {"member": "Ge, at a surface Ge atom", "r²SCAN+rVV10": 1.38, "CCSD(T) on a cluster": 1.61, "HSE06-D3(BJ)": 1.25, "rev-vdW-DF2": 1.27, "RPBE": 2.1, "ωB97M-V": 1.57}], "agreement": {"margin": 0.03, "all methods but RPBE and CCSD(T) on a cluster": {"on_each_member's_sign": {"agree": 2, "disagree": 0}, "on_each_pair's_order": {"agree": 1, "disagree": 0}}, "all methods": {"on_each_member's_sign": {"agree": 2, "disagree": 0}, "on_each_pair's_order": {"agree": 1, "disagree": 0}}, "HSE06-D3(BJ) against r²SCAN+rVV10": {"on_each_member's_sign": {"agree": 2, "disagree": 0}, "on_each_pair's_order": {"agree": 1, "disagree": 0}, "mean_difference": -0.15, "mean_absolute_difference_as_percent_of_the_mean_size": 8.2, "mean_absolute_difference_in_changes_between_members_as_percent_of_their_mean_size": 4.3}, "rev-vdW-DF2 against r²SCAN+rVV10": {"on_each_member's_sign": {"agree": 2, "disagree": 0}, "on_each_pair's_order": {"agree": 1, "disagree": 0}, "mean_difference": -0.115, "mean_absolute_difference_as_percent_of_the_mean_size": 6.2, "mean_absolute_difference_in_changes_between_members_as_percent_of_their_mean_size": 1.1}, "ωB97M-V against r²SCAN+rVV10": {"on_each_member's_sign": {"agree": 2, "disagree": 0}, "on_each_pair's_order": {"agree": 1, "disagree": 0}, "mean_difference": 0.2, "mean_absolute_difference_as_percent_of_the_mean_size": 10.9, "mean_absolute_difference_in_changes_between_members_as_percent_of_their_mean_size": 2.2}, "RPBE against r²SCAN+rVV10": {"on_each_member's_sign": {"agree": 2, "disagree": 0}, "on_each_pair's_order": {"agree": 1, "disagree": 0}, "mean_difference": 0.73, "mean_absolute_difference_as_percent_of_the_mean_size": 39.7, "mean_absolute_difference_in_changes_between_members_as_percent_of_their_mean_size": 2.2}}}, {"quantity": "the adsorption energy, in eV", "methods_and_checks": [{"for": ["3C-SiC, at a surface Si atom"], "about": "Plane-wave PAW DFT on slabs in the DFT code, with no zero-point terms. A learned potential proposed the structures, r²SCAN+rVV10 converged them, and any other method is a single point on those. This sort of step hasn't been checked against measurements. Where 17 of our saddles' energies from the gas were set against experiments, mostly for small molecules on silicon and metals, r²SCAN+rVV10 was off by 0.38 eV on average (70% of their mean size), and too low in 16. On the same structures the error was 0.30 eV (55%) in rev-vdW-DF2, 0.28 eV (51%) in RPBE. RPBE has no dispersion term, so can put a state that dispersion binds, as it does a large adsorbed molecule, far too high. The methods' agreement is therefore also counted without it."}, {"for": ["Ge, at a surface Ge atom"], "about": "Plane-wave PAW DFT on slabs in the DFT code, with no zero-point terms. A learned potential proposed the structures, r²SCAN+rVV10 converged them, and any other method is a single point on those. This sort of step hasn't been checked against measurements. Where 17 of our saddles' energies from the gas were set against experiments, mostly for small molecules on silicon and metals, r²SCAN+rVV10 was off by 0.38 eV on average (70% of their mean size), and too low in 16. On the same structures the error was 0.30 eV (55%) in rev-vdW-DF2, 0.28 eV (51%) in RPBE. RPBE has no dispersion term, so can put a state that dispersion binds, as it does a large adsorbed molecule, far too high. The methods' agreement is therefore also counted without it. A value “on a cluster” is a hybrid's on the slab, corrected to the named method on a cluster that is cut from it, and so isn't independent of that hybrid's."}], "members": [{"member": "3C-SiC, at a surface Si atom", "r²SCAN+rVV10": -0.31, "HSE06-D3(BJ)": -0.44, "rev-vdW-DF2": -0.29, "RPBE": 0.21, "ωB97M-V": -0.39}, {"member": "Ge, at a surface Ge atom", "r²SCAN+rVV10": -0.29, "CCSD(T) on a cluster": -0.36, "HSE06-D3(BJ)": -0.44, "rev-vdW-DF2": -0.25, "RPBE": 0.27, "ωB97M-V": -0.37}], "agreement": {"margin": 0.03, "all methods but RPBE and CCSD(T) on a cluster": {"on_each_member's_sign": {"agree": 2, "disagree": 0}, "on_each_pair's_order": {"agree": 0, "disagree": 0, "too_close_to_tell": 1}}, "all methods": {"on_each_member's_sign": {"agree": 0, "disagree": 2}, "on_each_pair's_order": {"agree": 0, "disagree": 0, "too_close_to_tell": 1}}, "HSE06-D3(BJ) against r²SCAN+rVV10": {"on_each_member's_sign": {"agree": 2, "disagree": 0}, "on_each_pair's_order": {"agree": 0, "disagree": 0, "too_close_to_tell": 1}, "mean_difference": -0.14, "mean_absolute_difference_as_percent_of_the_mean_size": 46.7, "mean_absolute_difference_in_changes_between_members_as_percent_of_their_mean_size": null}, "rev-vdW-DF2 against r²SCAN+rVV10": {"on_each_member's_sign": {"agree": 2, "disagree": 0}, "on_each_pair's_order": {"agree": 0, "disagree": 0, "too_close_to_tell": 1}, "mean_difference": 0.03, "mean_absolute_difference_as_percent_of_the_mean_size": 10.0, "mean_absolute_difference_in_changes_between_members_as_percent_of_their_mean_size": null}, "ωB97M-V against r²SCAN+rVV10": {"on_each_member's_sign": {"agree": 2, "disagree": 0}, "on_each_pair's_order": {"agree": 0, "disagree": 0, "too_close_to_tell": 1}, "mean_difference": -0.08, "mean_absolute_difference_as_percent_of_the_mean_size": 26.7, "mean_absolute_difference_in_changes_between_members_as_percent_of_their_mean_size": null}, "RPBE against r²SCAN+rVV10": {"on_each_member's_sign": {"agree": 0, "disagree": 2}, "on_each_pair's_order": {"agree": 0, "disagree": 0, "too_close_to_tell": 1}, "mean_difference": 0.54, "mean_absolute_difference_as_percent_of_the_mean_size": 180.0, "mean_absolute_difference_in_changes_between_members_as_percent_of_their_mean_size": null}}}, {"quantity": "the reaction energy, in eV", "methods_and_checks": [{"for": ["3C-SiC, at a surface Si atom"], "about": "Plane-wave PAW DFT on slabs in the DFT code, with no zero-point terms. A learned potential proposed the structures, r²SCAN+rVV10 converged them, and any other method is a single point on those. This sort of step hasn't been checked against measurements. Where 17 of our saddles' energies from the gas were set against experiments, mostly for small molecules on silicon and metals, r²SCAN+rVV10 was off by 0.38 eV on average (70% of their mean size), and too low in 16. On the same structures the error was 0.30 eV (55%) in rev-vdW-DF2, 0.28 eV (51%) in RPBE. RPBE has no dispersion term, so can put a state that dispersion binds, as it does a large adsorbed molecule, far too high. The methods' agreement is therefore also counted without it."}, {"for": ["Ge, at a surface Ge atom"], "about": "Plane-wave PAW DFT on slabs in the DFT code, with no zero-point terms. A learned potential proposed the structures, r²SCAN+rVV10 converged them, and any other method is a single point on those. This sort of step hasn't been checked against measurements. Where 17 of our saddles' energies from the gas were set against experiments, mostly for small molecules on silicon and metals, r²SCAN+rVV10 was off by 0.38 eV on average (70% of their mean size), and too low in 16. On the same structures the error was 0.30 eV (55%) in rev-vdW-DF2, 0.28 eV (51%) in RPBE. RPBE has no dispersion term, so can put a state that dispersion binds, as it does a large adsorbed molecule, far too high. The methods' agreement is therefore also counted without it. A value “on a cluster” is a hybrid's on the slab, corrected to the named method on a cluster that is cut from it, and so isn't independent of that hybrid's."}], "members": [{"member": "3C-SiC, at a surface Si atom", "r²SCAN+rVV10": 0.85, "HSE06-D3(BJ)": 0.58, "rev-vdW-DF2": 0.76, "RPBE": 1.12, "ωB97M-V": 0.82}, {"member": "Ge, at a surface Ge atom", "r²SCAN+rVV10": 0.52, "CCSD(T) on a cluster": 0.45, "HSE06-D3(BJ)": 0.31, "rev-vdW-DF2": 0.45, "RPBE": 0.66, "ωB97M-V": 0.51}], "agreement": {"margin": 0.03, "all methods but RPBE and CCSD(T) on a cluster": {"on_each_member's_sign": {"agree": 2, "disagree": 0}, "on_each_pair's_order": {"agree": 1, "disagree": 0}}, "all methods": {"on_each_member's_sign": {"agree": 2, "disagree": 0}, "on_each_pair's_order": {"agree": 1, "disagree": 0}}, "HSE06-D3(BJ) against r²SCAN+rVV10": {"on_each_member's_sign": {"agree": 2, "disagree": 0}, "on_each_pair's_order": {"agree": 1, "disagree": 0}, "mean_difference": -0.24, "mean_absolute_difference_as_percent_of_the_mean_size": 35.0, "mean_absolute_difference_in_changes_between_members_as_percent_of_their_mean_size": 18.2}, "rev-vdW-DF2 against r²SCAN+rVV10": {"on_each_member's_sign": {"agree": 2, "disagree": 0}, "on_each_pair's_order": {"agree": 1, "disagree": 0}, "mean_difference": -0.08, "mean_absolute_difference_as_percent_of_the_mean_size": 11.7, "mean_absolute_difference_in_changes_between_members_as_percent_of_their_mean_size": 6.1}, "ωB97M-V against r²SCAN+rVV10": {"on_each_member's_sign": {"agree": 2, "disagree": 0}, "on_each_pair's_order": {"agree": 1, "disagree": 0}, "mean_difference": -0.02, "mean_absolute_difference_as_percent_of_the_mean_size": 2.9, "mean_absolute_difference_in_changes_between_members_as_percent_of_their_mean_size": 6.1}, "RPBE against r²SCAN+rVV10": {"on_each_member's_sign": {"agree": 2, "disagree": 0}, "on_each_pair's_order": {"agree": 1, "disagree": 0}, "mean_difference": 0.205, "mean_absolute_difference_as_percent_of_the_mean_size": 29.9, "mean_absolute_difference_in_changes_between_members_as_percent_of_their_mean_size": 39.4}}}]}